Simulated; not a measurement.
{"formula": "BaSr2GaO4F", "space_group": "I4/mcm", "property": "point defect", "of": {"defect": "La on Ba's site"}, "method": {"name": "HSE06 supercell at one k-point, with the atoms held where r²SCAN left them after a search in PBEsol, and corrected for its size", "program": "VASP 6.6.1, with our DFT code for the band gap and the permittivities, and pydefect 0.10.1 for the correction", "known_error": "Twenty donors' levels were 0.13 eV from measured ones on average, but the eight deeper than 0.1 eV were 0.3 off and the worst 1.2."}, "notes": ["Charges from +1 to −1 were calculated, in a supercell of 72 atoms whose images lie 9.8 Å apart. There, at one mean-value k-point, away from Γ, VASP relaxed twelve defect structures with PBEsol, and then, with r²SCAN, the best at each charge that the defect held. A relaxation stops, often at its first step in the second functional, once it is predicted to gain under 4 meV more in the first or 8 meV in the second, and that gain is counted. One that runs out of steps may have up to 50 meV left. The size correction (after Kumagai and Oba) uses a static permittivity of 13.5 to 14.7 by axis.", "The remaining notes are on the crystal's structure and ground state.", "The gap in r²SCAN is typically 20 to 30% too narrow, by our tests."], "caution": "Some of these results are doubtful; see the notes after them.", "structure": {"cell": {"a": 6.904, "c": 11.427}, "sites": [["Ba", "4a", 0, 0, 0.25], ["Sr", "8h", 0.1676, 0.6676, 0], ["Ga", "4b", 0, 0.5, 0.25], ["O", "16l", 0.1432, 0.6432, 0.3577], ["F", "4c", 0, 0, 0]], "relaxed_in": "r²SCAN", "starting_structure": "a calculated one from the Materials Cloud three-dimensional crystals database, as copied in the data set Massive Atomic Diversity"}, "values": {"stable_charges": null, "transition_levels": null}, "ground_state": {"method": "r²SCAN", "program": "our DFT code", "energy_above_hull_meV_per_atom": 0, "magnetic_order": "none"}, "notes_on_the_results": {"notes": ["VASP then ran HSE06 on three of the defect's structures and on the perfect cell, with the atoms held. Those are the states that were stable in r²SCAN or might become so, with any other spin that lay lowest in PBEsol but that neither of the two could hold, and the hybrid hasn't tested any other charge. The valence-band top is the perfect cell's highest level, moved by r²SCAN's step from its k-point to the true top, and the gap of 5.7 eV is HSE06's by our DFT code.", "Its levels in HSE06 aren't settled, since not every run finished soundly.", "Counting from the valence-band top, the study from r²SCAN's energies, in the same gap, has (+1/0) at 4.12 eV. That study's energy at a charge of 0 isn't plain r²SCAN's, whose self-interaction tends to spread a carrier. The trapped electron's energy is taken from its orbital, as calculated in the same structure without that carrier. Not all of that study's levels are settled.", "These further numbers aren't settled. By HSE06's own states, at +1 and −1, (+1/−1) lies 0.66 eV below the conduction-band bottom."]}, "run_times": {"this_property": ["Our DFT code, r²SCAN single point (18 atoms, 32 k-points): 5 s on 4 vCPUs (Intel Xeon 6975P-C).", "Our DFT code, HSE06 single point with band energies (18 atoms, 3×3×3 k-mesh, bands at 1 k-point): 40 s on 16 vCPUs (AMD EPYC).", "Our DFT code, r²SCAN single point with band energies (18 atoms, 75 k-points, bands at 4 k-points): 12 s on 4 vCPUs (AMD EPYC).", "Our DFT code, r²SCAN DFPT Γ-point phonons, permittivity and Born charges with their ground state (18 atoms, 32 k-points, further k-points of its own for the field's response): 28 s on 16 vCPUs (AMD EPYC).", "pydefect, finite-size charge corrections, 19 runs: 2 to 3 s each on 4 vCPUs, summing to 40 s.", "Its runs, timed or not, include those on the perfect crystal, and the semilocal search for the defect's structures."]}}